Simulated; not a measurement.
{"formula": "KBiF6", "space_group": "Ia-3", "property": "band gap under pressure", "method": {"name": "r²SCAN, from cells of slightly less and more volume with the shape and atoms relaxed, at 0 K", "program": "dft", "known_error": "In our tests of r²SCAN on nine mostly stiff crystals without moments, the gap's dE/d ln V was on average 1.0 eV from the measured one and its dE/dP 7 meV per GPa, though a soft crystal's error per GPa can be many times that."}, "notes": ["The slopes leave out spin–orbit coupling, which can change them.", "The remaining notes are on the crystal's structure and ground state.", "The gap of a halide in r²SCAN is typically 25 to 35% too narrow, by our tests."], "caution": "Some of these results are doubtful; see the notes after them.", "structure": {"cell": {"a": 10.32}, "sites": [["K", "8a", 0, 0, 0], ["Bi", "8b", 0.25, 0.25, 0.25], ["F", "48e", 0.1014, 0.14, 0.3093]], "relaxed_in": "r²SCAN", "starting_structure": "a calculated one from the Materials Project"}, "values": {"gap_slope_with_pressure_meV_per_GPa": -18.3, "gap_slope_with_log_volume_eV": 0.33, "least_direct_gap_slope_with_log_volume_eV": -0.07, "hydrostatic_bulk_modulus_GPa": 17.9}, "ground_state": {"method": "r²SCAN", "program": "dft", "energy_above_hull_meV_per_atom": 0, "band_gap_eV": 3.93, "band_gap_with_spin_orbit_eV": 3.96, "magnetic_order": "none"}, "notes_on_the_results": {"notes": ["With 2% less and more volume (steps of 0.02 in ln V), and the shape and atoms relaxed, the pressure changes by +0.39 and −0.33 GPa, which is a bulk modulus of 17.9 GPa.", "The r²SCAN gap changes by −5 meV when squeezed and by +8 meV when stretched, so dE/d ln V is 0.33 eV and dE/dP is −18.3 meV per GPa.", "The least direct gap changes by +2 meV when squeezed and by 0 meV when stretched, so its dE/d ln V is −0.07 eV and its dE/dP is 3.7 meV per GPa. The two sides differ, so that slope is rough.", "A slope of under 1 eV in the volume is within the method's error, so even its sign is unsure."]}, "run_times": {"this_property": ["r²SCAN relaxation in a fixed cell, 3 runs (32 atoms, 5×5×5 k-mesh): from 11 s (1 step) to 25 s (4 steps) on 16 vCPUs (AMD EPYC), summing to 60 s.", "r²SCAN single point with band energies, 3 runs (32 atoms, 3×3×3 k-mesh, bands at 8 k-points): 17 s each on 4 vCPUs (AMD EPYC), summing to 51 s.", "Together these used 19 vCPU-minutes."]}}